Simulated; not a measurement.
{"formula": "Ca2MgPt7P3", "space_group": "I-4m2", "property": "relaxed structure and formation energy", "method": {"name": "r²SCAN", "program": "our DFT code", "known_error": "On compounds other than oxides and halides in our tests, it missed measured formation enthalpies by 0.06 eV per atom and volumes by 1.6% on average. Its competing phases and elements may have used any of our builds. Put on one zero, their energies agreed within 0.13 meV per atom in nine of ten, but about one magnetic run in fifty ended in another state."}, "notes": ["A learned potential took the relaxation's first steps, and DFT finished it. No distortion of lower symmetry was looked for, except any that an order of spins or orbitals brings, so the crystal may be unstable against one.", "The values with spin–orbit coupling rest on a further run, with no atom moved. All the others leave it out. In our tests on six compounds, our DFT code and VASP differed by 0.01 eV per atom on average in the coupling's effect on the formation energy.", "The hull is built from a list of measured and predicted phases of these elements, in the same method. Most of those were relaxed by a learned potential and then loosely by DFT, which in a few left the potential's cell as it was.", "In our tests the cohesive energies of 22 transition metals missed by 0.4 eV per atom on average, and a compound carries its elements' errors in proportion.", "The states at the Fermi level are averaged over about 0.1 eV.", "A label such as Pt1 counts that element's sites, in the structure's order.", "Our list of phases has no other structure of this formula, so none was compared."], "values": {"formation_energy_eV_per_atom": -1.026, "energy_above_hull_meV_per_atom": 0, "cohesive_energy_eV_per_atom": 5.32, "band_gap_eV": 0.0, "states_at_fermi_level_per_eV_per_atom": 0.27, "unenhanced_sommerfeld_coefficient_mJ_per_K2_per_mol_of_atoms": 0.65, "density_g_per_cm3": 11.88, "volume_Å3_per_atom": 16.8, "magnetic_order": "none", "formation_energy_with_spin_orbit_eV_per_atom": -0.996, "band_gap_with_spin_orbit_eV": 0.0, "states_at_fermi_level_with_spin_orbit_per_eV_per_atom": 0.27, "dimensions_of_bonding": 3, "is_polar": false, "nearest_neighbours_Å": {"Pt–P": 2.28, "Mg–Pt": 2.82, "Pt–Pt": 2.82, "Ca–P": 3.03}, "neighbours": {"Ca": "6 P (2 at 3.03 and 4 at 3.08 Å) and 4 Pt at 3.06 Å [CaP₆ trigonal prism]", "Mg": "12 Pt (4 at 2.82 and 8 at 2.85 Å) [cuboctahedron]", "Pt1": "8 Pt (4 at 2.82 and 4 at 2.85 Å) and 4 Mg at 2.85 Å [cuboctahedron]", "Pt2": "3 P (1 at 2.28 and 2 at 2.32 Å) [PtP₃ trigonal plane]", "Pt3 and Pt4": "2 P at 2.39 to 2.41 Å (114 to 115° apart), 2 Mg at 2.82 to 2.85 Å and 6 Pt at 2.82 to 2.85 Å", "P1": "4 Pt at 2.32 Å and 4 Ca at 3.03 Å", "P2": "5 Pt (1 at 2.28, 2 at 2.39 and 2 at 2.41 Å) and 4 Ca at 3.08 Å"}, "lowest_mixture_of_other_formulas": [{"formula": "CaPt3P", "space_group": "P4/nmm", "share_of_atoms": 0.654, "formation_energy_eV_per_atom": -0.967, "structure_is_by_analogy": true}, {"formula": "CaPt4P6", "space_group": "C2/c", "share_of_atoms": 0.169, "formation_energy_eV_per_atom": -0.937, "structure_is_by_analogy": true}, {"formula": "MgPt", "space_group": "P4/mmm", "share_of_atoms": 0.154, "formation_energy_eV_per_atom": -0.912, "structure_is_by_analogy": true}, {"formula": "CaPtP", "space_group": "Pmc2_1", "share_of_atoms": 0.023, "formation_energy_eV_per_atom": -1.29, "structure_is_from": "the Materials Project"}], "energy_above_that_mixture_meV_per_atom": -65}, "structure": {"cell": {"a": 4.031, "c": 26.885}, "sites": [["Ca", "4e", 0, 0, 0.1657], ["Mg", "2a", 0, 0, 0], ["Pt", "2b", 0, 0, 0.5], ["Pt", "4e", 0, 0, 0.2926], ["Pt", "4f", 0, 0.5, 0.0735], ["Pt", "4f", 0, 0.5, 0.575], ["P", "2c", 0, 0.5, 0.25], ["P", "4e", 0, 0, 0.3775]], "relaxed_in": "r²SCAN", "before_relaxation": {"source": "a calculated one, made by putting other elements into a structure from the Materials Project or the Crystallography Open Database and relaxing it with the learned potential PET-OMat", "space_group": "I-4m2", "cell": {"a": 4.08, "c": 26.856}, "sites": [["Ca", "4e", 0, 0, 0.1657], ["Mg", "2a", 0, 0, 0], ["Pt", "2b", 0, 0, 0.5], ["Pt", "4e", 0, 0, 0.292], ["Pt", "4f", 0, 0.5, 0.0741], ["Pt", "4f", 0, 0.5, 0.5749], ["P", "2c", 0, 0.5, 0.25], ["P", "4e", 0, 0, 0.3784]]}}, "notes_on_the_results": {"notes": ["Through its 6 P, Ca shares faces with 2 Ca, edges with 2 Ca and 9 Pt, and corners with 8 Ca (Ca–P–Ca 124 to 136°) and 10 Pt. Through its 3 P, Pt2 shares edges with 5 Ca, and corners with 2 Ca and 10 Pt (Pt–P–Pt 104 to 123°). Through their 2 P, Pt3 and Pt4 each share edges with 2 Ca, and corners with 4 Ca and 8 Pt (Pt–P–Pt 73 to 123°). That count leaves out Mg.", "The formation energy is relative to fcc Ca, hcp Mg, fcc Pt and black P (measured enthalpies usually start from red P or else from white P, which lies higher).", "The relaxed crystal is itself among the listed phases, one built by analogy with a form of Ca₂ScPt₇P₃.", "No lower state came from starting with parallel spins."]}, "run_times": {"relaxation_and_ground_state": ["The learned potential PET-MAD, first guess at the structure, which DFT may not use (13 atoms): 12 s on 4 vCPUs (AMD EPYC).", "Our DFT code, r²SCAN single point, 5 runs (13 atoms): from 11 s (144 k-points, light settings) to 23 s (400 k-points) on 4 vCPUs (AMD EPYC), summing to 93 s.", "Our DFT code, r²SCAN relaxation (13 atoms, 243 k-points, 6 steps): 16 s on 16 vCPUs (AMD EPYC).", "Our DFT code, r²SCAN single point with band energies (13 atoms, 200 k-points, bands at 106 k-points): 16 s on 16 vCPUs (AMD EPYC).", "Our DFT code, r²SCAN single point with density of states (13 atoms, 147 k-points, 1,176-point k-mesh for the density of states): 16 s on 16 vCPUs (AMD EPYC).", "Our DFT code, r²SCAN+SOC single point with density of states (13 atoms, 147 k-points, 1,176-point k-mesh for the density of states): 46 s on 16 vCPUs (AMD EPYC).", "Together these used 32 vCPU-minutes."]}}